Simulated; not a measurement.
{"material": "amorphous Ti₀.₉La₀.₁O₁.₉₅ on GaN", "family": "amorphous insulators on GaN and silicon carbide", "design": {"channel": "GaN", "host": "Ti", "guest": "La", "share": 0.1, "nitrogen": 0}, "what": "one periodic stack of amorphous Ti₀.₉La₀.₁O₁.₉₅ and GaN(0001), with two interfaces", "formula": "Ga120La4Ti33H18N120O81", "method": "Quenched from the melt with the learned potential PET-MAD, and partly relaxed in r²SCAN with the channel's inner planes held. The barriers use this stack's line-up, HSE06 edges for the channel, and dielectric-dependent PBE0 edges for the vibrating glass. The channel is two mirrored halves, whose backs are capped with hydrogen and face each other across a gap.", "check_against_measurements": {"summary": "Barriers for holes were compared with 18 photoemission values from three groups, mostly of simple oxides on GaN. A change of insulator within one group's values was 0.63 eV off, against 1.03 eV for predicting no change, but among the metal oxides alone it was hardly better than predicting no change. Barriers for electrons failed the same check (1.6 eV off, no better than no change), and oxynitrides, the interface's own dipole and the other properties are unchecked.", "properties": {"barrier for holes": {"bar": "missed, with an error in a change of 0.63 eV, where 0.5 was allowed and predicting no change gives 1.03", "least_change_taken_as_resolved": "0.65 eV"}}, "failed": {"barrier for electrons": "an error in a change of 1.63 eV, against a bar of 0.50 and 1.60 for predicting no change"}}, "known_limit": "Against 12 measured cases on GaN and SiC, ten of this method's conduction edges were within about 0.8 eV, as often high as low. MgO's was about 3 eV too low, and that of an oxide of Al and Ti 1.5 eV too high. So a change in the barrier for electrons between insulators was no better than predicting none.", "caveats": ["By our own rule, a cell is partly crystallised if its cations' strongest Bragg peak is over half a perfect crystal's. Glassy ones have 0.15 to 0.4 of it, and some lie between.", "The hybrid's gaps of these glasses can miss those of real films by about 2 eV either way. Silica's is 9.9 eV against a measured 8.9 (Afanas'ev and Stesmans, 2000), and MgO's barriers on GaN are 2.3 eV for holes and 0.1 for electrons, against a measured 1.2 and 2.8 (Supardan and colleagues, 2019)."], "against_photoemission": "This very pair wasn't compared. In the check's TiO₂ on GaN, the insulator's conduction edge over the channel's valence edge is 0.53 eV above one group's measured value, and the barrier for holes is 0.34 eV above one group's measured value. This design may miss by another amount.", "quench_ps": 13.8, "partly_crystallised": false, "strongest_bragg_peak_of_the_cations": 0.337, "barriers_ev": {"electrons": 0.878, "holes": 0.719}, "r2scan_gap_at_one_k_point_ev": 2.424, "largest_force_left_ev_angstrom": 0.054, "structure_from_learned_potential": {"lattice_angstrom": [[9.567, 5.524, 0.0], [-9.567, 5.524, 0.0], [0.0, 0.0, 45.626]], "sites_fractional": [["Ga", 0.0002, 0.5075, 0.618], ["Ga", 0.1649, 0.8354, 0.6136], ["Ga", 0.0047, 0.0073, 0.6146], ["Ga", 0.1728, 0.3397, 0.6153], ["Ga", 0.3406, 0.676, 0.6167], ["Ga", 0.3314, 0.168, 0.6164], ["Ga", 0.5072, 0.5071, 0.6161], ["Ga", 0.6743, 0.8381, 0.6143], ["Ga", 0.5058, 0.0049, 0.6131], ["Ga", 0.6696, 0.3379, 0.6142], ["Ga", 0.8363, 0.6735, 0.6112], ["Ga", 0.838, 0.1705, 0.615], ["N", 0.1698, 0.6692, 0.6021], ["N", 0.3358, 0.0028, 0.6018], ["N", 0.1703, 0.1723, 0.6004], ["N", 0.3401, 0.5089, 0.6023], ["N", 0.507, 0.8384, 0.6008], ["N", 0.4992, 0.3349, 0.6025], ["N", 0.6683, 0.6711, 0.5993], ["N", 0.8378, 0.006, 0.6004], ["N", 0.6721, 0.1717, 0.6001], ["N", 0.8357, 0.5039, 0.6005], ["N", 0.0036, 0.842, 0.5992], ["N", 0.0038, 0.3414, 0.6031], ["Ga", 0.167, 0.6662, 0.5587], ["Ga", 0.3336, 0.0008, 0.5583], ["Ga", 0.1672, 0.1673, 0.558], ["Ga", 0.3348, 0.5017, 0.5589], ["Ga", 0.5008, 0.8334, 0.558], ["Ga", 0.4994, 0.3334, 0.5588], ["Ga", 0.6661, 0.667, 0.5573], ["Ga", 0.8339, 0.0007, 0.5579], ["Ga", 0.6678, 0.1673, 0.5577], ["Ga", 0.8341, 0.5, 0.5579], ["Ga", 0.0007, 0.8351, 0.5571], ["Ga", 0.0006, 0.3348, 0.559], ["N", 0.0, 0.5, 0.544], ["N", 0.1667, 0.8333, 0.544], ["N", 0.0, 0.0, 0.544], ["N", 0.1667, 0.3333, 0.544], ["N", 0.3333, 0.6667, 0.544], ["N", 0.3333, 0.1667, 0.544], ["N", 0.5, 0.5, 0.544], ["N", 0.6667, 0.8333, 0.544], ["N", 0.5, 0.0, 0.544], ["N", 0.6667, 0.3333, 0.544], ["N", 0.8333, 0.6667, 0.544], ["N", 0.8333, 0.1667, 0.544], ["Ga", 0.0, 0.5, 0.5011], ["Ga", 0.1667, 0.8333, 0.5011], ["Ga", 0.0, 0.0, 0.5011], ["Ga", 0.1667, 0.3333, 0.5011], ["Ga", 0.3333, 0.6667, 0.5011], ["Ga", 0.3333, 0.1667, 0.5011], ["Ga", 0.5, 0.5, 0.5011], ["Ga", 0.6667, 0.8333, 0.5011], ["Ga", 0.5, 0.0, 0.5011], ["Ga", 0.6667, 0.3333, 0.5011], ["Ga", 0.8333, 0.6667, 0.5011], ["Ga", 0.8333, 0.1667, 0.5011], ["N", 0.1667, 0.6667, 0.4871], ["N", 0.3333, 1.0, 0.4871], ["N", 0.1667, 0.1667, 0.4871], ["N", 0.3333, 0.5, 0.4871], ["N", 0.5, 0.8333, 0.4871], ["N", 0.5, 0.3333, 0.4871], ["N", 0.6667, 0.6667, 0.4871], ["N", 0.8333, 1.0, 0.4871], ["N", 0.6667, 0.1667, 0.4871], ["N", 0.8333, 0.5, 0.4871], ["N", 0.0, 0.8333, 0.4871], ["N", 1.0, 0.3333, 0.4871], ["Ga", 0.1667, 0.6667, 0.4442], ["Ga", 0.3333, 1.0, 0.4442], ["Ga", 0.1667, 0.1667, 0.4442], ["Ga", 0.3333, 0.5, 0.4442], ["Ga", 0.5, 0.8333, 0.4442], ["Ga", 0.5, 0.3333, 0.4442], ["Ga", 0.6667, 0.6667, 0.4442], ["Ga", 0.8333, 1.0, 0.4442], ["Ga", 0.6667, 0.1667, 0.4442], ["Ga", 0.8333, 0.5, 0.4442], ["Ga", 0.0, 0.8333, 0.4442], ["Ga", 1.0, 0.3333, 0.4442], ["N", 0.0, 0.5, 0.4301], ["N", 0.1667, 0.8333, 0.4301], ["N", 0.0, 0.0, 0.4301], ["N", 0.1667, 0.3333, 0.4301], ["N", 0.3333, 0.6667, 0.4301], ["N", 0.3333, 0.1667, 0.4301], ["N", 0.5, 0.5, 0.4301], ["N", 0.6667, 0.8333, 0.4301], ["N", 0.5, 0.0, 0.4301], ["N", 0.6667, 0.3333, 0.4301], ["N", 0.8333, 0.6667, 0.4301], ["N", 0.8333, 0.1667, 0.4301], ["Ga", 0.0, 0.5, 0.3873], ["Ga", 0.1667, 0.8333, 0.3873], ["Ga", 0.0, 0.0, 0.3873], ["Ga", 0.1667, 0.3333, 0.3873], ["Ga", 0.3333, 0.6667, 0.3873], ["Ga", 0.3333, 0.1667, 0.3873], ["Ga", 0.5, 0.5, 0.3873], ["Ga", 0.6667, 0.8333, 0.3873], ["Ga", 0.5, 0.0, 0.3873], ["Ga", 0.6667, 0.3333, 0.3873], ["Ga", 0.8333, 0.6667, 0.3873], ["Ga", 0.8333, 0.1667, 0.3873], ["N", 0.1667, 0.6667, 0.3732], ["N", 0.3333, 1.0, 0.3732], ["N", 0.1667, 0.1667, 0.3732], ["N", 0.3333, 0.5, 0.3732], ["N", 0.5, 0.8333, 0.3732], ["N", 0.5, 0.3333, 0.3732], ["N", 0.6667, 0.6667, 0.3732], ["N", 0.8333, 1.0, 0.3732], ["N", 0.6667, 0.1667, 0.3732], ["N", 0.8333, 0.5, 0.3732], ["N", 0.0, 0.8333, 0.3732], ["N", 1.0, 0.3333, 0.3732], ["H", 0.3333, 1.0, 0.3509], ["H", 0.1667, 0.1667, 0.3509], ["H", 0.3333, 0.5, 0.3509], ["H", 0.5, 0.8333, 0.3509], ["H", 0.6667, 0.6667, 0.3509], ["H", 0.6667, 0.1667, 0.3509], ["H", 0.8333, 0.5, 0.3509], ["H", 0.0, 0.8333, 0.3509], ["H", 1.0, 0.3333, 0.3509], ["Ga", 0.9949, 0.4954, 0.9983], ["Ga", 0.1632, 0.8311, 0.9987], ["Ga", 0.9973, 0.002, 0.9996], ["Ga", 0.1677, 0.3306, 0.9991], ["Ga", 0.3318, 0.662, 0.9995], ["Ga", 0.3323, 0.1643, 0.0004], ["Ga", 0.4959, 0.4939, 0.0011], ["Ga", 0.6629, 0.8305, 0.0015], ["Ga", 0.4977, 0.9973, 0.0008], ["Ga", 0.6646, 0.3288, 0.0006], ["Ga", 0.8272, 0.6627, 0.0018], ["Ga", 0.8287, 0.1634, 0.002], ["N", 0.1633, 0.6629, 0.0122], ["N", 0.3297, 0.9962, 0.0136], ["N", 0.1657, 0.1644, 0.0139], ["N", 0.3294, 0.4959, 0.0147], ["N", 0.4949, 0.83, 0.0146], ["N", 0.4993, 0.33, 0.0146], ["N", 0.6604, 0.6631, 0.0149], ["N", 0.8301, 0.997, 0.0145], ["N", 0.6632, 0.1632, 0.0156], ["N", 0.831, 0.4965, 0.0141], ["N", 0.9978, 0.8336, 0.0141], ["N", 0.9998, 0.3305, 0.013], ["Ga", 0.1662, 0.6663, 0.0559], ["Ga", 0.3326, 0.9993, 0.0566], ["Ga", 0.1665, 0.1664, 0.0567], ["Ga", 0.3326, 0.4995, 0.057], ["Ga", 0.499, 0.8328, 0.0571], ["Ga", 0.5002, 0.333, 0.0571], ["Ga", 0.6658, 0.6661, 0.0574], ["Ga", 0.8333, 0.9994, 0.0572], ["Ga", 0.666, 0.1662, 0.0576], ["Ga", 0.8335, 0.4994, 0.0568], ["Ga", 0.0004, 0.834, 0.0566], ["Ga", 0.0008, 0.3335, 0.0564], ["N", 0.0, 0.5, 0.071], ["N", 0.1667, 0.8333, 0.071], ["N", 0.0, 0.0, 0.071], ["N", 0.1667, 0.3333, 0.071], ["N", 0.3333, 0.6667, 0.071], ["N", 0.3333, 0.1667, 0.071], ["N", 0.5, 0.5, 0.071], ["N", 0.6667, 0.8333, 0.071], ["N", 0.5, 0.0, 0.071], ["N", 0.6667, 0.3333, 0.071], ["N", 0.8333, 0.6667, 0.071], ["N", 0.8333, 0.1667, 0.071], ["Ga", 0.0, 0.5, 0.1138], ["Ga", 0.1667, 0.8333, 0.1138], ["Ga", 0.0, 0.0, 0.1138], ["Ga", 0.1667, 0.3333, 0.1138], ["Ga", 0.3333, 0.6667, 0.1138], ["Ga", 0.3333, 0.1667, 0.1138], ["Ga", 0.5, 0.5, 0.1138], ["Ga", 0.6667, 0.8333, 0.1138], ["Ga", 0.5, 0.0, 0.1138], ["Ga", 0.6667, 0.3333, 0.1138], ["Ga", 0.8333, 0.6667, 0.1138], ["Ga", 0.8333, 0.1667, 0.1138], ["N", 0.1667, 0.6667, 0.1279], ["N", 0.3333, 1.0, 0.1279], ["N", 0.1667, 0.1667, 0.1279], ["N", 0.3333, 0.5, 0.1279], ["N", 0.5, 0.8333, 0.1279], ["N", 0.5, 0.3333, 0.1279], ["N", 0.6667, 0.6667, 0.1279], ["N", 0.8333, 1.0, 0.1279], ["N", 0.6667, 0.1667, 0.1279], ["N", 0.8333, 0.5, 0.1279], ["N", 0.0, 0.8333, 0.1279], ["N", 1.0, 0.3333, 0.1279], ["Ga", 0.1667, 0.6667, 0.1708], ["Ga", 0.3333, 1.0, 0.1708], ["Ga", 0.1667, 0.1667, 0.1708], ["Ga", 0.3333, 0.5, 0.1708], ["Ga", 0.5, 0.8333, 0.1708], ["Ga", 0.5, 0.3333, 0.1708], ["Ga", 0.6667, 0.6667, 0.1708], ["Ga", 0.8333, 1.0, 0.1708], ["Ga", 0.6667, 0.1667, 0.1708], ["Ga", 0.8333, 0.5, 0.1708], ["Ga", 0.0, 0.8333, 0.1708], ["Ga", 1.0, 0.3333, 0.1708], ["N", 0.0, 0.5, 0.1848], ["N", 0.1667, 0.8333, 0.1848], ["N", 0.0, 0.0, 0.1848], ["N", 0.1667, 0.3333, 0.1848], ["N", 0.3333, 0.6667, 0.1848], ["N", 0.3333, 0.1667, 0.1848], ["N", 0.5, 0.5, 0.1848], ["N", 0.6667, 0.8333, 0.1848], ["N", 0.5, 0.0, 0.1848], ["N", 0.6667, 0.3333, 0.1848], ["N", 0.8333, 0.6667, 0.1848], ["N", 0.8333, 0.1667, 0.1848], ["Ga", 0.0, 0.5, 0.2277], ["Ga", 0.1667, 0.8333, 0.2277], ["Ga", 0.0, 0.0, 0.2277], ["Ga", 0.1667, 0.3333, 0.2277], ["Ga", 0.3333, 0.6667, 0.2277], ["Ga", 0.3333, 0.1667, 0.2277], ["Ga", 0.5, 0.5, 0.2277], ["Ga", 0.6667, 0.8333, 0.2277], ["Ga", 0.5, 0.0, 0.2277], ["Ga", 0.6667, 0.3333, 0.2277], ["Ga", 0.8333, 0.6667, 0.2277], ["Ga", 0.8333, 0.1667, 0.2277], ["N", 0.1667, 0.6667, 0.2417], ["N", 0.3333, 1.0, 0.2417], ["N", 0.1667, 0.1667, 0.2417], ["N", 0.3333, 0.5, 0.2417], ["N", 0.5, 0.8333, 0.2417], ["N", 0.5, 0.3333, 0.2417], ["N", 0.6667, 0.6667, 0.2417], ["N", 0.8333, 1.0, 0.2417], ["N", 0.6667, 0.1667, 0.2417], ["N", 0.8333, 0.5, 0.2417], ["N", 0.0, 0.8333, 0.2417], ["N", 1.0, 0.3333, 0.2417], ["H", 0.3333, 1.0, 0.2641], ["H", 0.1667, 0.1667, 0.2641], ["H", 0.3333, 0.5, 0.2641], ["H", 0.5, 0.8333, 0.2641], ["H", 0.6667, 0.6667, 0.2641], ["H", 0.6667, 0.1667, 0.2641], ["H", 0.8333, 0.5, 0.2641], ["H", 0.0, 0.8333, 0.2641], ["H", 1.0, 0.3333, 0.2641], ["O", 0.1373, 0.8307, 0.9586], ["Ti", 0.681, 0.1776, 0.6719], ["Ti", 0.4853, 0.1476, 0.9371], ["Ti", 0.1648, 0.1256, 0.8623], ["Ti", 0.8561, 0.9989, 0.6783], ["O", 0.1809, 0.0664, 0.708], ["O", 0.1662, 0.4196, 0.7938], ["O", 0.6172, 0.9855, 0.7603], ["O", 0.6299, 0.6169, 0.9121], ["O", 0.8183, 0.4607, 0.8025], ["O", 0.1245, 0.8304, 0.6534], ["Ti", 0.4588, 0.8626, 0.6824], ["O", 0.9897, 0.999, 0.9588], ["O", 0.3598, 0.956, 0.6961], ["Ti", 0.4399, 0.3322, 0.8329], ["La", 0.1776, 0.5418, 0.9198], ["Ti", 0.269, 0.5885, 0.7753], ["O", 0.0251, 0.1923, 0.7039], ["O", 0.5036, 0.4339, 0.7531], ["Ti", 0.6744, 0.0083, 0.9385], ["O", 0.9717, 0.2974, 0.916], ["O", 0.8029, 0.9992, 0.9157], ["O", 0.1569, 0.9492, 0.8671], ["O", 0.1785, 0.1781, 0.9082], ["O", 0.793, 0.4418, 0.9107], ["Ti", 0.6938, 0.6742, 0.6769], ["O", 0.3732, 0.7279, 0.6561], ["O", 0.6668, 0.3015, 0.9606], ["O", 0.7856, 0.5987, 0.7579], ["O", 0.3341, 0.3409, 0.7078], ["O", 0.8021, 0.1443, 0.9616], ["Ti", 0.0632, 0.2815, 0.74], ["O", 0.8114, 0.6298, 0.702], ["Ti", 0.9579, 0.882, 0.8045], ["O", 0.5167, 0.4733, 0.8654], ["O", 0.2306, 0.4591, 0.7393], ["O", 0.9528, 0.187, 0.8136], ["O", 0.6508, 0.1435, 0.9155], ["O", 0.7139, 0.842, 0.6548], ["O", 0.7732, 0.5565, 0.862], ["Ti", 0.9746, 0.8289, 0.9478], ["O", 0.2219, 0.2996, 0.8434], ["Ti", 0.428, 0.509, 0.731], ["Ti", 0.8819, 0.191, 0.8474], ["Ti", 0.649, 0.4798, 0.8966], ["O", 0.735, 0.8213, 0.751], ["O", 0.0858, 0.6267, 0.8356], ["O", 0.9813, 0.1282, 0.8733], ["Ti", 0.6773, 0.4526, 0.7794], ["O", 0.1788, 0.6697, 0.7596], ["O", 0.8232, 0.6792, 0.9623], ["O", 0.9109, 0.7233, 0.8243], ["Ti", 0.8174, 0.3344, 0.9357], ["O", 0.6816, 0.3179, 0.6541], ["O", 0.0941, 0.7842, 0.7081], ["O", 0.0052, 0.0385, 0.655], ["Ti", 0.8971, 0.5177, 0.8376], ["O", 0.6442, 0.9384, 0.6999], ["O", 0.3437, 0.6423, 0.9593], ["O", 0.5316, 0.0201, 0.6541], ["O", 0.6057, 0.5277, 0.8096], ["Ti", 0.4757, 0.6149, 0.8802], ["O", 0.361, 0.1842, 0.9597], ["La", 0.5811, 0.8726, 0.8122], ["Ti", 0.9695, 0.6728, 0.6763], ["O", 0.5638, 0.541, 0.655], ["O", 0.892, 0.2584, 0.7508], ["O", 0.848, 0.6961, 0.6511], ["O", 0.8223, 0.1504, 0.6567], ["O", 0.5641, 0.6569, 0.7086], ["O", 0.5631, 0.2785, 0.8291], ["O", 0.992, 0.869, 0.7652], ["Ti", 0.7021, 0.1762, 0.7487], ["O", 0.4074, 0.8886, 0.8473], ["O", 0.8822, 0.3563, 0.8537], ["O", 0.0866, 0.0479, 0.8224], ["O", 0.3542, 0.1885, 0.8608], ["O", 0.6986, 0.0644, 0.8444], ["O", 0.3543, 0.4752, 0.9139], ["Ti", 0.5875, 0.8289, 0.7357], ["O", 0.9931, 0.8206, 0.9098], ["O", 0.9881, 0.5407, 0.658], ["O", 0.671, 0.1974, 0.7109], ["O", 0.5068, 0.0085, 0.9602], ["Ti", 0.1491, 0.2544, 0.8055], ["O", 0.78, 0.8413, 0.8124], ["Ti", 0.2488, 0.8153, 0.7331], ["O", 0.395, 0.7783, 0.7193], ["Ti", 0.2191, 0.9737, 0.6814], ["O", 0.8631, 0.8774, 0.7023], ["O", 0.6191, 0.2675, 0.765], ["O", 0.1882, 0.316, 0.9586], ["Ti", 0.3205, 0.3169, 0.9349], ["O", 0.4807, 0.4867, 0.9609], ["Ti", 0.1959, 0.2255, 0.6824], ["Ti", 0.5114, 0.6562, 0.9416], ["O", 0.1917, 0.7253, 0.8906], ["O", 0.509, 0.3103, 0.9133], ["O", 0.3113, 0.96, 0.7556], ["Ti", 0.9858, 0.1423, 0.9143], ["O", 0.4923, 0.7461, 0.9093], ["O", 0.973, 0.4652, 0.9579], ["O", 0.634, 0.8279, 0.9608], ["O", 0.4575, 0.6645, 0.7609], ["La", 0.5232, 0.1123, 0.8657], ["Ti", 0.8573, 0.7673, 0.738], ["Ti", 0.7157, 0.6605, 0.8355], ["O", 0.1161, 0.185, 0.7631], ["La", 0.3344, 0.178, 0.7512], ["O", 0.2905, 0.1366, 0.6569], ["Ti", 0.1767, 0.8764, 0.8993], ["Ti", 0.2655, 0.7061, 0.8472], ["O", 0.2007, 0.3394, 0.6546], ["O", 0.3354, 0.2713, 0.798], ["O", 0.3622, 0.0204, 0.9108], ["O", 0.3041, 0.5833, 0.8678], ["O", 0.3425, 0.6886, 0.8108], ["O", 0.6024, 0.7302, 0.852]]}, "structure_after_r2scan": {"lattice_angstrom": [[9.567, 5.524, 0.0], [-9.567, 5.524, 0.0], [0.0, 0.0, 45.626]], "sites_fractional": [["Ga", 0.9996, 0.505, 0.6177], ["Ga", 0.1637, 0.8329, 0.6136], ["Ga", 0.0037, 0.0054, 0.6145], ["Ga", 0.172, 0.3374, 0.6151], ["Ga", 0.34, 0.6741, 0.6165], ["Ga", 0.3303, 0.1653, 0.6163], ["Ga", 0.5064, 0.5049, 0.6161], ["Ga", 0.6737, 0.8355, 0.6145], ["Ga", 0.5052, 0.0025, 0.6132], ["Ga", 0.6692, 0.3363, 0.6143], ["Ga", 0.8356, 0.6715, 0.6113], ["Ga", 0.837, 0.1679, 0.615], ["N", 0.1692, 0.6673, 0.602], ["N", 0.3351, 0.0005, 0.6017], ["N", 0.1696, 0.1701, 0.6002], ["N", 0.3395, 0.5068, 0.6022], ["N", 0.5069, 0.8367, 0.6007], ["N", 0.4985, 0.3327, 0.6024], ["N", 0.668, 0.6691, 0.5993], ["N", 0.837, 0.0038, 0.6004], ["N", 0.6714, 0.1699, 0.6001], ["N", 0.8354, 0.5023, 0.6004], ["N", 0.0027, 0.8402, 0.5993], ["N", 0.0029, 0.3389, 0.6029], ["Ga", 0.1669, 0.666, 0.5587], ["Ga", 0.3335, 0.0005, 0.5583], ["Ga", 0.1671, 0.167, 0.558], ["Ga", 0.3347, 0.5014, 0.5589], ["Ga", 0.501, 0.8333, 0.5581], ["Ga", 0.4993, 0.3332, 0.5588], ["Ga", 0.6662, 0.6669, 0.5574], ["Ga", 0.8337, 0.0004, 0.5579], ["Ga", 0.6677, 0.1671, 0.5578], ["Ga", 0.834, 0.4999, 0.5579], ["Ga", 0.0005, 0.835, 0.5572], ["Ga", 0.0004, 0.3345, 0.559], ["N", 0.0, 0.5, 0.544], ["N", 0.1667, 0.8333, 0.544], ["N", 0.0, 0.0, 0.544], ["N", 0.1667, 0.3333, 0.544], ["N", 0.3333, 0.6667, 0.544], ["N", 0.3333, 0.1667, 0.544], ["N", 0.5, 0.5, 0.544], ["N", 0.6667, 0.8333, 0.544], ["N", 0.5, 0.0, 0.544], ["N", 0.6667, 0.3333, 0.544], ["N", 0.8333, 0.6667, 0.544], ["N", 0.8333, 0.1667, 0.544], ["Ga", 0.0, 0.5, 0.5011], ["Ga", 0.1667, 0.8333, 0.5011], ["Ga", 0.0, 0.0, 0.5011], ["Ga", 0.1667, 0.3333, 0.5011], ["Ga", 0.3333, 0.6667, 0.5011], ["Ga", 0.3333, 0.1667, 0.5011], ["Ga", 0.5, 0.5, 0.5011], ["Ga", 0.6667, 0.8333, 0.5011], ["Ga", 0.5, 0.0, 0.5011], ["Ga", 0.6667, 0.3333, 0.5011], ["Ga", 0.8333, 0.6667, 0.5011], ["Ga", 0.8333, 0.1667, 0.5011], ["N", 0.1667, 0.6667, 0.4871], ["N", 0.3333, 1.0, 0.4871], ["N", 0.1667, 0.1667, 0.4871], ["N", 0.3333, 0.5, 0.4871], ["N", 0.5, 0.8333, 0.4871], ["N", 0.5, 0.3333, 0.4871], ["N", 0.6667, 0.6667, 0.4871], ["N", 0.8333, 1.0, 0.4871], ["N", 0.6667, 0.1667, 0.4871], ["N", 0.8333, 0.5, 0.4871], ["N", 0.0, 0.8333, 0.4871], ["N", 1.0, 0.3333, 0.4871], ["Ga", 0.1667, 0.6667, 0.4442], ["Ga", 0.3333, 1.0, 0.4442], ["Ga", 0.1667, 0.1667, 0.4442], ["Ga", 0.3333, 0.5, 0.4442], ["Ga", 0.5, 0.8333, 0.4442], ["Ga", 0.5, 0.3333, 0.4442], ["Ga", 0.6667, 0.6667, 0.4442], ["Ga", 0.8333, 1.0, 0.4442], ["Ga", 0.6667, 0.1667, 0.4442], ["Ga", 0.8333, 0.5, 0.4442], ["Ga", 0.0, 0.8333, 0.4442], ["Ga", 1.0, 0.3333, 0.4442], ["N", 0.0, 0.5, 0.4301], ["N", 0.1667, 0.8333, 0.4301], ["N", 0.0, 0.0, 0.4301], ["N", 0.1667, 0.3333, 0.4301], ["N", 0.3333, 0.6667, 0.4301], ["N", 0.3333, 0.1667, 0.4301], ["N", 0.5, 0.5, 0.4301], ["N", 0.6667, 0.8333, 0.4301], ["N", 0.5, 0.0, 0.4301], ["N", 0.6667, 0.3333, 0.4301], ["N", 0.8333, 0.6667, 0.4301], ["N", 0.8333, 0.1667, 0.4301], ["Ga", 0.0, 0.5, 0.3873], ["Ga", 0.1667, 0.8333, 0.3873], ["Ga", 0.0, 0.0, 0.3873], ["Ga", 0.1667, 0.3333, 0.3873], ["Ga", 0.3333, 0.6667, 0.3873], ["Ga", 0.3333, 0.1667, 0.3873], ["Ga", 0.5, 0.5, 0.3873], ["Ga", 0.6667, 0.8333, 0.3873], ["Ga", 0.5, 0.0, 0.3873], ["Ga", 0.6667, 0.3333, 0.3873], ["Ga", 0.8333, 0.6667, 0.3873], ["Ga", 0.8333, 0.1667, 0.3873], ["N", 0.1667, 0.6667, 0.3732], ["N", 0.3333, 1.0, 0.3732], ["N", 0.1667, 0.1667, 0.3732], ["N", 0.3333, 0.5, 0.3732], ["N", 0.5, 0.8333, 0.3732], ["N", 0.5, 0.3333, 0.3732], ["N", 0.6667, 0.6667, 0.3732], ["N", 0.8333, 1.0, 0.3732], ["N", 0.6667, 0.1667, 0.3732], ["N", 0.8333, 0.5, 0.3732], ["N", 0.0, 0.8333, 0.3732], ["N", 1.0, 0.3333, 0.3732], ["H", 0.3333, 1.0, 0.3509], ["H", 0.1667, 0.1667, 0.3509], ["H", 0.3333, 0.5, 0.3509], ["H", 0.5, 0.8333, 0.3509], ["H", 0.6667, 0.6667, 0.3509], ["H", 0.6667, 0.1667, 0.3509], ["H", 0.8333, 0.5, 0.3509], ["H", 0.0, 0.8333, 0.3509], ["H", 1.0, 0.3333, 0.3509], ["Ga", 0.9954, 0.4958, 0.9982], ["Ga", 0.1634, 0.8308, 0.9988], ["Ga", 0.9976, 0.0009, 0.9998], ["Ga", 0.1667, 0.3305, 0.9992], ["Ga", 0.3319, 0.6618, 0.9994], ["Ga", 0.3328, 0.1649, 1.0], ["Ga", 0.4953, 0.4938, 0.0005], ["Ga", 0.6628, 0.8309, 0.0011], ["Ga", 0.4981, 0.9978, 0.0006], ["Ga", 0.665, 0.3291, 0.0004], ["Ga", 0.8276, 0.6628, 0.0012], ["Ga", 0.8291, 0.1638, 0.0018], ["N", 0.1638, 0.6629, 0.0123], ["N", 0.3302, 0.9971, 0.0134], ["N", 0.1663, 0.1648, 0.0137], ["N", 0.3295, 0.4955, 0.0146], ["N", 0.4953, 0.8303, 0.0143], ["N", 0.4996, 0.3305, 0.0143], ["N", 0.6604, 0.6633, 0.0143], ["N", 0.8301, 0.9971, 0.0143], ["N", 0.6637, 0.1636, 0.0154], ["N", 0.8314, 0.4969, 0.0138], ["N", 0.9977, 0.8328, 0.0142], ["N", 0.9997, 0.3307, 0.0131], ["Ga", 0.1663, 0.6662, 0.0559], ["Ga", 0.3327, 0.9995, 0.0565], ["Ga", 0.1668, 0.1666, 0.0566], ["Ga", 0.3327, 0.4994, 0.0569], ["Ga", 0.499, 0.8329, 0.0569], ["Ga", 0.5002, 0.3332, 0.0569], ["Ga", 0.6657, 0.6661, 0.057], ["Ga", 0.8331, 0.9994, 0.0571], ["Ga", 0.666, 0.1663, 0.0574], ["Ga", 0.8334, 0.4995, 0.0567], ["Ga", 0.0001, 0.8337, 0.0566], ["Ga", 0.0007, 0.3336, 0.0564], ["N", 0.0, 0.5, 0.071], ["N", 0.1667, 0.8333, 0.071], ["N", 0.0, 0.0, 0.071], ["N", 0.1667, 0.3333, 0.071], ["N", 0.3333, 0.6667, 0.071], ["N", 0.3333, 0.1667, 0.071], ["N", 0.5, 0.5, 0.071], ["N", 0.6667, 0.8333, 0.071], ["N", 0.5, 0.0, 0.071], ["N", 0.6667, 0.3333, 0.071], ["N", 0.8333, 0.6667, 0.071], ["N", 0.8333, 0.1667, 0.071], ["Ga", 0.0, 0.5, 0.1138], ["Ga", 0.1667, 0.8333, 0.1138], ["Ga", 0.0, 0.0, 0.1138], ["Ga", 0.1667, 0.3333, 0.1138], ["Ga", 0.3333, 0.6667, 0.1138], ["Ga", 0.3333, 0.1667, 0.1138], ["Ga", 0.5, 0.5, 0.1138], ["Ga", 0.6667, 0.8333, 0.1138], ["Ga", 0.5, 0.0, 0.1138], ["Ga", 0.6667, 0.3333, 0.1138], ["Ga", 0.8333, 0.6667, 0.1138], ["Ga", 0.8333, 0.1667, 0.1138], ["N", 0.1667, 0.6667, 0.1279], ["N", 0.3333, 1.0, 0.1279], ["N", 0.1667, 0.1667, 0.1279], ["N", 0.3333, 0.5, 0.1279], ["N", 0.5, 0.8333, 0.1279], ["N", 0.5, 0.3333, 0.1279], ["N", 0.6667, 0.6667, 0.1279], ["N", 0.8333, 1.0, 0.1279], ["N", 0.6667, 0.1667, 0.1279], ["N", 0.8333, 0.5, 0.1279], ["N", 0.0, 0.8333, 0.1279], ["N", 1.0, 0.3333, 0.1279], ["Ga", 0.1667, 0.6667, 0.1708], ["Ga", 0.3333, 1.0, 0.1708], ["Ga", 0.1667, 0.1667, 0.1708], ["Ga", 0.3333, 0.5, 0.1708], ["Ga", 0.5, 0.8333, 0.1708], ["Ga", 0.5, 0.3333, 0.1708], ["Ga", 0.6667, 0.6667, 0.1708], ["Ga", 0.8333, 1.0, 0.1708], ["Ga", 0.6667, 0.1667, 0.1708], ["Ga", 0.8333, 0.5, 0.1708], ["Ga", 0.0, 0.8333, 0.1708], ["Ga", 1.0, 0.3333, 0.1708], ["N", 0.0, 0.5, 0.1848], ["N", 0.1667, 0.8333, 0.1848], ["N", 0.0, 0.0, 0.1848], ["N", 0.1667, 0.3333, 0.1848], ["N", 0.3333, 0.6667, 0.1848], ["N", 0.3333, 0.1667, 0.1848], ["N", 0.5, 0.5, 0.1848], ["N", 0.6667, 0.8333, 0.1848], ["N", 0.5, 0.0, 0.1848], ["N", 0.6667, 0.3333, 0.1848], ["N", 0.8333, 0.6667, 0.1848], ["N", 0.8333, 0.1667, 0.1848], ["Ga", 0.0, 0.5, 0.2277], ["Ga", 0.1667, 0.8333, 0.2277], ["Ga", 0.0, 0.0, 0.2277], ["Ga", 0.1667, 0.3333, 0.2277], ["Ga", 0.3333, 0.6667, 0.2277], ["Ga", 0.3333, 0.1667, 0.2277], ["Ga", 0.5, 0.5, 0.2277], ["Ga", 0.6667, 0.8333, 0.2277], ["Ga", 0.5, 0.0, 0.2277], ["Ga", 0.6667, 0.3333, 0.2277], ["Ga", 0.8333, 0.6667, 0.2277], ["Ga", 0.8333, 0.1667, 0.2277], ["N", 0.1667, 0.6667, 0.2417], ["N", 0.3333, 1.0, 0.2417], ["N", 0.1667, 0.1667, 0.2417], ["N", 0.3333, 0.5, 0.2417], ["N", 0.5, 0.8333, 0.2417], ["N", 0.5, 0.3333, 0.2417], ["N", 0.6667, 0.6667, 0.2417], ["N", 0.8333, 1.0, 0.2417], ["N", 0.6667, 0.1667, 0.2417], ["N", 0.8333, 0.5, 0.2417], ["N", 0.0, 0.8333, 0.2417], ["N", 1.0, 0.3333, 0.2417], ["H", 0.3333, 1.0, 0.2641], ["H", 0.1667, 0.1667, 0.2641], ["H", 0.3333, 0.5, 0.2641], ["H", 0.5, 0.8333, 0.2641], ["H", 0.6667, 0.6667, 0.2641], ["H", 0.6667, 0.1667, 0.2641], ["H", 0.8333, 0.5, 0.2641], ["H", 0.0, 0.8333, 0.2641], ["H", 1.0, 0.3333, 0.2641], ["O", 0.1377, 0.8281, 0.9587], ["Ti", 0.6794, 0.1746, 0.6713], ["Ti", 0.4873, 0.1501, 0.9369], ["Ti", 0.1611, 0.1267, 0.8626], ["Ti", 0.8557, 0.9941, 0.679], ["O", 0.172, 0.0538, 0.7073], ["O", 0.1634, 0.4156, 0.7942], ["O", 0.6155, 0.9777, 0.7599], ["O", 0.6257, 0.616, 0.9114], ["O", 0.8151, 0.456, 0.8024], ["O", 0.1223, 0.8225, 0.6532], ["Ti", 0.4588, 0.8563, 0.6823], ["O", 0.991, 0.9961, 0.9592], ["O", 0.3588, 0.9494, 0.6956], ["Ti", 0.4328, 0.3309, 0.8313], ["La", 0.1802, 0.5464, 0.9195], ["Ti", 0.2671, 0.5828, 0.7757], ["O", 0.0141, 0.178, 0.7027], ["O", 0.4944, 0.4206, 0.7525], ["Ti", 0.6752, 0.0129, 0.9387], ["O", 0.9692, 0.3009, 0.9149], ["O", 0.801, 0.0006, 0.9154], ["O", 0.1689, 0.9551, 0.8656], ["O", 0.1732, 0.1762, 0.908], ["O", 0.7971, 0.4484, 0.9112], ["Ti", 0.6923, 0.6696, 0.6768], ["O", 0.3734, 0.7228, 0.6557], ["O", 0.6661, 0.3033, 0.9604], ["O", 0.776, 0.5859, 0.7575], ["O", 0.319, 0.3273, 0.7079], ["O", 0.8058, 0.1496, 0.9613], ["Ti", 0.0579, 0.2741, 0.7385], ["O", 0.8097, 0.6227, 0.7018], ["Ti", 0.9495, 0.8742, 0.8052], ["O", 0.5206, 0.478, 0.8638], ["O", 0.2232, 0.4508, 0.7392], ["O", 0.9422, 0.1832, 0.8135], ["O", 0.6512, 0.1462, 0.9154], ["O", 0.7126, 0.8361, 0.6545], ["O", 0.7685, 0.5471, 0.8615], ["Ti", 0.9781, 0.8292, 0.9475], ["O", 0.2126, 0.2955, 0.8428], ["Ti", 0.4208, 0.4986, 0.7307], ["Ti", 0.8807, 0.1973, 0.8479], ["Ti", 0.6511, 0.4797, 0.8966], ["O", 0.7303, 0.8099, 0.7508], ["O", 0.0904, 0.6359, 0.8323], ["O", 0.9778, 0.1286, 0.8729], ["Ti", 0.6704, 0.4408, 0.7799], ["O", 0.178, 0.6638, 0.7595], ["O", 0.8257, 0.6781, 0.9616], ["O", 0.9019, 0.7168, 0.8257], ["Ti", 0.8198, 0.3382, 0.9357], ["O", 0.6789, 0.3155, 0.654], ["O", 0.0927, 0.7751, 0.7079], ["O", 0.0032, 0.0324, 0.655], ["Ti", 0.9017, 0.525, 0.8365], ["O", 0.6415, 0.9269, 0.6999], ["O", 0.3432, 0.6423, 0.9593], ["O", 0.5312, 0.0155, 0.6539], ["O", 0.5973, 0.5212, 0.8088], ["Ti", 0.4719, 0.6114, 0.8797], ["O", 0.3604, 0.186, 0.9592], ["La", 0.5841, 0.8802, 0.8133], ["Ti", 0.9667, 0.6645, 0.6764], ["O", 0.562, 0.537, 0.6547], ["O", 0.8887, 0.2546, 0.7496], ["O", 0.8469, 0.69, 0.6511], ["O", 0.8195, 0.1453, 0.6564], ["O", 0.5596, 0.645, 0.7084], ["O", 0.5498, 0.27, 0.8257], ["O", 0.985, 0.8571, 0.7661], ["Ti", 0.6988, 0.168, 0.7482], ["O", 0.4065, 0.8891, 0.8463], ["O", 0.8951, 0.3689, 0.8534], ["O", 0.0749, 0.0418, 0.823], ["O", 0.3536, 0.1988, 0.8614], ["O", 0.6963, 0.0751, 0.8452], ["O", 0.3485, 0.4687, 0.9129], ["Ti", 0.5835, 0.8187, 0.7359], ["O", 0.999, 0.829, 0.909], ["O", 0.9853, 0.5328, 0.6577], ["O", 0.6636, 0.1846, 0.7104], ["O", 0.5085, 0.011, 0.9601], ["Ti", 0.136, 0.2461, 0.8051], ["O", 0.7703, 0.83, 0.8115], ["Ti", 0.2469, 0.808, 0.7329], ["O", 0.3916, 0.7701, 0.7187], ["Ti", 0.2176, 0.9654, 0.681], ["O", 0.8589, 0.8679, 0.702], ["O", 0.6168, 0.2589, 0.7645], ["O", 0.1825, 0.3168, 0.9584], ["Ti", 0.3147, 0.3165, 0.9354], ["O", 0.4763, 0.4846, 0.9602], ["Ti", 0.1873, 0.213, 0.6815], ["Ti", 0.5115, 0.6581, 0.9412], ["O", 0.1893, 0.7236, 0.8889], ["O", 0.5139, 0.3075, 0.9115], ["O", 0.3107, 0.9546, 0.7548], ["Ti", 0.9826, 0.1449, 0.9137], ["O", 0.4817, 0.739, 0.9092], ["O", 0.975, 0.4674, 0.9579], ["O", 0.6339, 0.8291, 0.9603], ["O", 0.4518, 0.6534, 0.7596], ["La", 0.5137, 0.1133, 0.8653], ["Ti", 0.8522, 0.7555, 0.7383], ["Ti", 0.7033, 0.6498, 0.8359], ["O", 0.1035, 0.1765, 0.7628], ["La", 0.3233, 0.1686, 0.751], ["O", 0.2877, 0.1295, 0.6565], ["Ti", 0.1794, 0.8778, 0.8981], ["Ti", 0.2659, 0.7062, 0.8459], ["O", 0.1951, 0.3307, 0.6542], ["O", 0.3217, 0.2609, 0.7976], ["O", 0.3621, 0.0193, 0.9111], ["O", 0.3021, 0.5813, 0.8666], ["O", 0.3485, 0.6889, 0.8101], ["O", 0.5988, 0.7312, 0.8522]]}, "definitions": "The barrier for holes is the channel's valence edge less the insulator's, and that for electrons is the insulator's conduction edge less the channel's. By our own rule, the glass's valence edge passes over one filled level for every 20 anions, which in oxides usually puts it 0.2 to 0.7 eV under the highest, and with nitrogen can put it further. Its conduction edge passes over up to as many empty levels that are spread over fewer than ten atoms.", "run_times": ["r²SCAN and HSE06 on the channel's crystal (4 atoms): 11 s on 16 vCPUs (Intel Xeon).", "melt, quench and vibrations of the glass with PET-MAD, 6 runs (103 atoms): 2,881 to 3,139 s each on 4 vCPUs (AMD EPYC).", "r²SCAN relaxation of the glass in the DFT code, 6 runs (103 atoms): 162 to 531 s each on 16 vCPUs (AMD EPYC, Intel Xeon).", "levels of the glass in the DFT code, once with HSE06 and twice with dielectric-dependent PBE0, 6 runs (103 atoms): 287 to 853 s each on 16 vCPUs (AMD EPYC, Intel Xeon).", "melt and quench of the insulator on the channel with PET-MAD, 10 runs (286 atoms): 755 to 1,679 s each on 16 vCPUs (AMD EPYC, Intel Xeon).", "r²SCAN relaxation of the stack in the DFT code, 10 runs (376 atoms): 482 to 861 s each on 16 vCPUs (AMD EPYC, Intel Xeon)."]}